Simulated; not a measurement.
{"material": "amorphous SiO₂/largely crystalline HfO₂ with an oxide layer of 75% Ac and 25% Ga", "family": "dipole layers between amorphous silica and largely crystalline hafnia", "design": {"dopant": "Ac", "codopant": "Ga", "share": 25}, "added_cations_1e14_per_cm2": {"Ac": 5.44, "Ga": 1.81}, "method": "Learned potentials made this structure. NEP89 quenched the two films, and PET-MAD relaxed them, and then, with every mass set to 25 u, melted the middle of the stack at 5000 K, held it at 3200 K for 4.5 ps, cooled it to 1400 K in 9 ps and then to 100 K, and relaxed it. r²SCAN at 500 eV (PAW, Γ point, dipole correction) then relaxed it for up to 12 steps, towards 0.12 eV/Å. Atoms tagged 0 stayed where the potentials put them, and those tagged 2 moved as one body. The undoped stacks' and crystalline oxides' values were calculated beforehand in the DFT code, with the same PAW files. A threshold shift is the vacuum step of a blank, which is the same stack with a layer of HfO₂, less this stack's.", "check_against_measurements": "This method missed its check: for six elements, differences between mean shifts were 0.32 V off, where 0.25 was allowed and predicting no change gives 0.44. That supports a large change's direction, and not its size. The other quantities are unchecked. No measured shift was compared for Ac. No measured shift was compared for Ga.", "limits": "There is no silicon channel, gate metal or fixed charge, and the layer was put at the interface by hand. The potentials have no explicit long-range electrostatics. PET-MAD's energies favour large dipoles more than r²SCAN's do, so it probably exaggerates differences between layers. The slab's free faces can set its gap. The melt's height is fixed by an assumed volume for each oxide, which the added thickness mostly repeats.", "note": "This is one small glass. Its step scatters from glass to glass by 0.6 to 1.2 V, depending on the layer, so only the mean of many is a prediction. A state's shares are as the DFT code divides it among the atoms, and another division would give other shares.", "zero_of_the_shifts": "The blank only adds HfO₂ to HfO₂, which should shift nothing, yet its vacuum step lies 0.26 ± 0.05 V from that of the stack with no layer, for an unknown cause. So the zero of these shifts is unsure by about that much, and those from the blank were mostly more negative than the measured ones.", "threshold_shift_of_all_cells_V": {"mean": -0.491, "standard_error": 0.072, "cells": 126, "mean_from_the_stack_with_no_layer": -0.238}, "r2SCAN": {"vacuum_step_hafnia_less_silica_eV": -1.869, "slab_gap_eV": 3.805, "highest_filled_state_shares": {"O": 0.95, "Si": 0.03, "Hf": 0.0, "Ac": 0.01, "Ga": 0.0}, "lowest_empty_state_shares": {"O": 0.43, "Si": 0.0, "Hf": 0.54, "Ac": 0.02, "Ga": 0.01}, "threshold_shift_V": -0.13, "largest_force_left_eV_per_angstrom": 0.084, "dopants": {"Ac": {"effective_coordination_number": 5.67, "oxygen_bond_angstrom": 2.548, "share_of_its_oxygens_on_Si": 0.44, "share_of_its_oxygens_on_Hf": 0.52}, "Ga": {"effective_coordination_number": 4.4, "oxygen_bond_angstrom": 1.868, "share_of_its_oxygens_on_Si": 0.11, "share_of_its_oxygens_on_Hf": 0.89}}, "Si_O_Si_bridges": 42, "oxygens_on_one_Si": 12, "O_O_bonds": 0}, "HSE06_on_that_structure": {"vacuum_step_hafnia_less_silica_eV": -2.042, "slab_gap_eV": 4.879}, "structure_from_the_learned_potentials": {"cell_angstrom": [10.5, 10.5, 30.0], "elements": "O O O O Si O O Si O O O Si O O Si O O Si O O O O O O O O O O Si O Si O Si O O Si O Si O O O O Si O Si O O Si O O Si Si Si O O Si O O O O O Si Si O Si Si O Si Si Si O O O O O O O O O O O Hf Hf O Hf Hf O O O O O O O O O O O O O Hf O Hf O Hf O O O Hf O O O O Hf O O O O O Hf O Hf O Hf Hf Hf Hf Hf Hf Hf Hf O O O Hf Hf O O Hf O O O Hf O Hf O O Ac O Ac O Ac O Ac Ga O O O Ga O O O Ac Ac O", "tags": "10111101010011110011001101001001100010001001010101010111000000010100100111211111222121211122212122222212121112221111221211211111212212222222111211111111111111111111", "positions_angstrom": [[1.051, 1.892, 10.174], [8.316, 8.392, 5.652], [3.489, 6.917, 14.385], [4.65, 5.063, 18.442], [3.737, 5.331, 14.088], [8.065, 6.136, 12.828], [6.318, 6.711, 5.473], [5.462, 1.764, 12.024], [1.421, 1.264, 5.727], [5.749, 9.142, 10.17], [6.534, 1.057, 6.152], [5.37, 5.598, 6.165], [3.559, 0.151, 10.389], [4.229, 4.995, 9.846], [10.222, 9.04, 10.715], [4.477, 5.263, 12.638], [9.181, 1.003, 5.793], [1.27, 0.757, 9.024], [8.697, 0.766, 13.979], [9.26, 1.881, 11.749], [0.269, 9.429, 5.928], [5.67, 9.144, 5.96], [6.062, 7.356, 15.968], [3.8, 7.434, 9.511], [2.613, 5.385, 7.768], [6.579, 4.495, 11.215], [7.86, 4.992, 8.329], [8.038, 2.604, 7.51], [4.924, 4.504, 11.243], [3.978, 0.631, 5.928], [2.709, 4.539, 6.384], [8.815, 5.956, 10.444], [4.943, 7.852, 10.68], [3.137, 3.019, 6.681], [5.168, 0.045, 8.225], [8.206, 8.943, 8.552], [0.877, 9.896, 9.888], [0.126, 0.5, 6.31], [1.202, 4.577, 5.791], [2.591, 0.856, 8.097], [4.543, 0.839, 13.016], [9.595, 8.329, 7.973], [6.825, 8.054, 6.234], [6.232, 6.881, 10.882], [2.78, 1.459, 6.596], [5.98, 1.105, 10.641], [8.992, 4.563, 5.99], [7.408, 5.9, 11.371], [10.44, 6.802, 5.999], [4.505, 2.982, 11.569], [10.389, 5.257, 6.472], [10.068, 10.432, 13.669], [3.793, 6.082, 8.608], [0.517, 7.701, 11.084], [9.594, 3.589, 9.913], [8.363, 2.124, 13.093], [3.939, 5.173, 5.496], [8.042, 10.459, 7.986], [7.034, 8.044, 7.863], [0.086, 0.824, 7.923], [4.993, 6.322, 7.565], [9.786, 8.22, 6.358], [7.77, 4.099, 6.979], [8.693, 9.005, 10.121], [9.235, 4.966, 9.198], [5.043, 0.047, 9.818], [6.305, 4.276, 6.321], [5.329, 0.082, 6.602], [10.432, 2.752, 11.003], [7.97, 1.132, 6.874], [10.423, 5.112, 8.107], [4.124, 8.126, 12.011], [10.28, 5.883, 14.972], [9.313, 1.877, 18.969], [5.709, 7.042, 24.473], [9.607, 6.877, 20.794], [4.237, 3.512, 20.877], [5.203, 8.706, 18.568], [2.157, 4.098, 17.097], [9.482, 3.713, 16.582], [8.472, 1.79, 22.711], [1.752, 8.787, 24.099], [4.338, 0.039, 23.0], [4.588, 4.712, 15.386], [9.586, 3.54, 23.0], [5.447, 5.055, 20.368], [5.75, 5.285, 22.517], [6.966, 2.575, 17.006], [10.14, 9.264, 14.816], [6.6, 6.706, 19.713], [8.151, 7.036, 24.525], [2.899, 0.038, 24.524], [3.223, 5.289, 22.712], [9.678, 0.09, 20.847], [0.458, 7.04, 24.471], [1.9, 0.793, 19.805], [5.709, 3.538, 24.475], [0.501, 8.786, 22.514], [2.9, 3.538, 24.527], [1.751, 5.288, 24.099], [8.15, 0.038, 24.523], [7.004, 8.787, 24.1], [6.76, 2.196, 12.903], [1.752, 1.786, 24.099], [1.707, 6.547, 19.393], [0.5, 5.289, 22.513], [6.716, 0.61, 19.492], [8.51, 6.857, 19.019], [4.513, 7.164, 20.865], [3.222, 1.79, 22.711], [8.474, 8.788, 22.71], [8.471, 5.289, 22.709], [5.477, 6.806, 17.774], [5.383, 10.371, 15.903], [9.729, 5.186, 18.834], [8.252, 10.394, 17.457], [8.15, 3.54, 24.527], [5.75, 1.78, 22.517], [0.446, 5.472, 20.435], [0.499, 1.779, 22.515], [3.983, 3.539, 16.961], [4.585, 10.412, 20.822], [7.002, 1.786, 24.101], [5.965, 8.709, 20.39], [4.319, 8.308, 15.454], [8.393, 3.554, 18.15], [0.315, 1.675, 20.402], [9.776, 9.295, 16.751], [4.337, 3.539, 23.003], [5.285, 1.847, 20.285], [2.9, 7.038, 24.525], [5.75, 8.786, 22.517], [7.924, 8.782, 19.677], [9.588, 0.039, 22.998], [7.002, 5.288, 24.101], [3.222, 8.788, 22.71], [0.459, 3.54, 24.469], [4.338, 7.04, 23.0], [5.71, 0.039, 24.473], [0.458, 0.038, 24.471], [0.888, 9.138, 17.777], [6.317, 0.803, 17.408], [9.22, 7.5, 17.241], [9.588, 7.039, 22.998], [4.703, 1.904, 18.308], [3.134, 9.71, 14.673], [7.968, 5.326, 15.173], [0.63, 3.702, 12.087], [2.527, 9.756, 12.208], [7.373, 5.519, 17.709], [0.792, 3.042, 14.908], [6.677, 3.527, 19.927], [2.44, 9.014, 19.744], [4.131, 0.759, 14.808], [3.57, 7.436, 17.061], [2.241, 4.732, 14.066], [0.859, 0.889, 13.796], [8.502, 0.09, 19.414], [10.339, 3.578, 20.864], [3.381, 2.152, 15.645], [10.106, 9.744, 12.204], [1.26, 6.31, 16.921], [0.198, 5.959, 12.622], [8.879, 3.416, 13.898]]}, "structure_after_r2SCAN": {"cell_angstrom": [10.5, 10.5, 30.0], "elements": "O O O O Si O O Si O O O Si O O Si O O Si O O O O O O O O O O Si O Si O Si O O Si O Si O O O O Si O Si O O Si O O Si Si Si O O Si O O O O O Si Si O Si Si O Si Si Si O O O O O O O O O O O Hf Hf O Hf Hf O O O O O O O O O O O O O Hf O Hf O Hf O O O Hf O O O O Hf O O O O O Hf O Hf O Hf Hf Hf Hf Hf Hf Hf Hf O O O Hf Hf O O Hf O O O Hf O Hf O O Ac O Ac O Ac O Ac Ga O O O Ga O O O Ac Ac O", "tags": "10111101010011110011001101001001100010001001010101010111000000010100100111211111222121211122212122222212121112221111221211211111212212222222111211111111111111111111", "positions_angstrom": [[1.018, 1.848, 10.19], [8.316, 8.392, 5.652], [3.323, 6.819, 14.319], [4.595, 5.008, 18.289], [3.697, 5.254, 14.005], [8.041, 6.153, 12.759], [6.318, 6.711, 5.473], [5.387, 1.749, 11.979], [1.421, 1.264, 5.727], [5.72, 9.139, 10.163], [6.534, 1.057, 6.152], [5.37, 5.598, 6.165], [3.51, 0.147, 10.339], [4.228, 4.98, 9.814], [10.214, 9.009, 10.654], [4.526, 5.269, 12.596], [9.181, 1.003, 5.793], [1.27, 0.757, 9.024], [8.601, 0.719, 13.883], [9.109, 1.826, 11.623], [0.269, 9.429, 5.928], [5.67, 9.144, 5.96], [6.023, 7.307, 15.825], [3.775, 7.423, 9.527], [2.613, 5.385, 7.768], [6.595, 4.485, 11.14], [7.86, 4.992, 8.329], [8.038, 2.604, 7.51], [4.942, 4.497, 11.199], [3.978, 0.631, 5.928], [2.709, 4.539, 6.384], [8.799, 6.001, 10.387], [4.919, 7.857, 10.695], [3.137, 3.019, 6.681], [5.168, 0.045, 8.225], [8.206, 8.943, 8.552], [0.862, 9.858, 9.814], [0.126, 0.5, 6.31], [1.202, 4.577, 5.791], [2.591, 0.856, 8.097], [4.456, 0.81, 12.931], [9.595, 8.329, 7.973], [6.825, 8.054, 6.234], [6.2, 6.87, 10.836], [2.78, 1.459, 6.596], [5.937, 1.109, 10.604], [8.992, 4.563, 5.99], [7.394, 5.911, 11.311], [10.44, 6.802, 5.999], [4.47, 2.993, 11.523], [10.389, 5.257, 6.472], [9.95, 10.355, 13.587], [3.793, 6.082, 8.608], [0.541, 7.712, 11.09], [9.658, 3.653, 9.976], [8.274, 2.088, 13.009], [3.939, 5.173, 5.496], [8.042, 10.459, 7.986], [7.034, 8.044, 7.863], [0.086, 0.824, 7.923], [4.993, 6.322, 7.565], [9.786, 8.22, 6.358], [7.77, 4.099, 6.979], [8.668, 8.965, 10.112], [9.235, 4.966, 9.198], [5.005, 0.036, 9.809], [6.305, 4.276, 6.321], [5.329, 0.082, 6.602], [10.378, 2.663, 11.024], [7.97, 1.132, 6.874], [10.423, 5.112, 8.107], [4.148, 8.144, 12.055], [10.282, 5.809, 14.829], [9.278, 1.772, 18.782], [5.649, 6.941, 24.292], [9.532, 6.766, 20.64], [4.187, 3.425, 20.712], [5.144, 8.652, 18.451], [2.13, 4.027, 16.999], [9.415, 3.656, 16.459], [8.412, 1.69, 22.53], [1.692, 8.686, 23.918], [4.278, -0.062, 22.819], [4.578, 4.676, 15.303], [9.525, 3.44, 22.819], [5.387, 4.968, 20.184], [5.69, 5.184, 22.336], [6.916, 2.504, 16.852], [9.918, 9.086, 14.614], [6.543, 6.637, 19.562], [8.091, 6.936, 24.345], [2.839, -0.063, 24.343], [3.162, 5.188, 22.531], [9.619, 0.006, 20.679], [0.398, 6.939, 24.29], [1.852, 0.728, 19.575], [5.649, 3.437, 24.294], [0.441, 8.686, 22.334], [2.839, 3.437, 24.346], [1.691, 5.187, 23.918], [8.09, -0.063, 24.343], [6.944, 8.686, 23.92], [6.668, 2.176, 12.877], [1.692, 1.685, 23.919], [1.632, 6.504, 19.227], [0.44, 5.188, 22.332], [6.69, 0.536, 19.341], [8.447, 6.746, 18.843], [4.465, 7.064, 20.706], [3.162, 1.689, 22.53], [8.414, 8.687, 22.53], [8.411, 5.188, 22.528], [5.412, 6.753, 17.61], [5.36, 10.291, 15.763], [9.659, 5.087, 18.694], [8.202, 10.305, 17.287], [8.09, 3.439, 24.346], [5.69, 1.679, 22.337], [0.394, 5.394, 20.246], [0.439, 1.678, 22.334], [3.938, 3.462, 16.841], [4.556, 10.325, 20.663], [6.942, 1.686, 23.921], [5.95, 8.618, 20.236], [4.288, 8.236, 15.236], [8.344, 3.472, 18.005], [0.275, 1.575, 20.207], [9.663, 9.158, 16.547], [4.276, 3.439, 22.823], [5.234, 1.755, 20.102], [2.839, 6.937, 24.344], [5.69, 8.685, 22.336], [7.894, 8.695, 19.483], [9.528, -0.062, 22.817], [6.942, 5.187, 23.921], [3.162, 8.687, 22.529], [0.399, 3.439, 24.288], [4.277, 6.939, 22.82], [5.649, -0.062, 24.292], [0.398, -0.062, 24.29], [0.828, 8.994, 17.478], [6.296, 0.733, 17.243], [9.123, 7.373, 17.056], [9.528, 6.938, 22.817], [4.674, 1.816, 18.15], [3.062, 9.657, 14.606], [7.921, 5.309, 15.067], [0.6, 3.472, 12.187], [2.418, 9.741, 12.151], [7.303, 5.417, 17.587], [0.734, 2.953, 14.833], [6.629, 3.442, 19.782], [2.52, 8.917, 19.326], [4.079, 0.688, 14.716], [3.55, 7.462, 16.918], [2.248, 4.592, 13.938], [0.77, 0.736, 13.828], [8.467, 0.005, 19.226], [10.305, 3.478, 20.682], [3.346, 2.089, 15.535], [10.069, 9.792, 12.084], [1.241, 6.252, 16.699], [0.196, 5.825, 12.51], [8.818, 3.377, 13.78]]}, "run_times": ["melt and quench of 2 cells with the learned potential PET-MAD, 64 runs (164 atoms): 3,773 to 7,438 s each on 4 vCPUs (AMD EPYC).", "r²SCAN relaxation, 128 runs (164 atoms): 340 to 8,489 s each on 16 vCPUs (AMD EPYC, Intel Xeon).", "HSE06 single point, 4 runs (164 atoms): 819 to 1,460 s each on 16 vCPUs (AMD EPYC)."]}